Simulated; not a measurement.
{"formula": "BaO2", "space_group": "I4/mmm", "property": "phonon-limited carrier mobility", "of": {"carriers": "holes"}, "method": {"name": "Iterated Boltzmann equation with all phonons and electron–phonon matrix elements in PBEsol at the structure given, dipoles and quadrupoles included, on bands that our own script fitted to HSE06's, with spin–orbit coupling in the bands but not in the permittivities", "program": "ABINIT 10.8.3, and our DFT code for HSE06's bands"}, "notes": ["The conductivity mass is the harmonic mean over three axes.", "Values without an axis are means over directions.", "The acoustic phonons' share is that of the resistivity's mean over directions, on the coarser mesh of wavevectors.", "The remaining notes are on the crystal's structure and ground state.", "The gap in r²SCAN is typically 20 to 30% too narrow, by our tests."], "caution": "Some of these results are doubtful; see the notes after them.", "values": {"drift_mobility_300K_cm2_per_V_s": 1.8, "drift_mobility_by_axis_300K_cm2_per_V_s": {"a": 1.1, "c": 3.3}, "weighted_mobility_300K_cm2_per_V_s": 17, "diffusion_coefficient_300K_cm2_per_s": 0.047, "momentum_relaxation_time_300K_fs": 3.1, "acoustic_branches_share_of_resistance_to_nearest_5_percent": 15, "conductivity_mass_300K_in_electron_masses": 3.0, "conductivity_mass_by_axis_300K_in_electron_masses": {"a": 6.2, "c": 1.4}, "density_of_states_mass_of_all_valleys_300K_in_electron_masses": 4.4, "effective_density_of_states_300K_1e19_per_cm3": 23, "modelled_seebeck_coefficient_at_1e18_per_cm3_300K_microvolt_per_K": 660, "modelled_highest_power_factor_300K_microwatt_per_cm_K2": 2.7, "electronic_permittivity": 3.2, "static_permittivity": 18.6, "highest_phonon_energy_meV": 110}, "structure": {"cell": {"a": 3.81, "c": 6.858}, "sites": [["Ba", "2a", 0, 0, 0], ["O", "4e", 0, 0, 0.3921]], "relaxed_in": "r²SCAN", "starting_structure": "a measured one from the Crystallography Open Database"}, "ground_state": {"method": "r²SCAN", "program": "our DFT code", "energy_above_hull_meV_per_atom": 0, "magnetic_order": "none"}, "notes_on_the_results": {"notes": ["At their thermal speed the carriers would travel less than 0.5 nm between collisions, so transport in bands, which the calculation assumes, doesn't hold.", "The holes lie in one valley at the zone-boundary point k = (0, 0, 1) in the cell's reciprocal vectors. The band's next maximum is 0.19 eV further from the gap, in four valleys near k = (0.33, 0.33, 0) in the cell's reciprocal vectors. The band nearest the gap holds 82% of the holes, and the next bands hold the rest. The valleys' places and number are PBEsol's.", "The permittivities are PBEsol's, with its gap widened by 1.70 eV, as much as HSE06 widens it between PBEsol's edges. 1/ε∞ − 1/ε₀, together with the polar phonons' energy, sets how strongly those of long wavelength scatter. At shorter wavelengths the scattering keeps more of PBEsol's own screening.", "The Seebeck coefficient and the power factor are from a model with these carriers alone, in which the conductivity is a power of the energy, fitted to the Boltzmann equation's solution. The power factor is the highest within the doping that the model covers, at about 4 × 10²⁰ per cm³. The model leaves out scattering by dopants, screening by their carriers, and phonon drag. In our tests on 19 samples of seven crystals, within the doping that it covers, it gave 0.3 to 1.4 times the measured Seebeck coefficients, and typically 0.8 times. It gave 1.2 to 6 times four measured power factors. Whether a crystal with so wide a gap can be doped that far isn't calculated.", "With PBEsol's own bands (conductivity mass 3 mₑ) and electronic permittivity (3.6), the mobility would be about the same. With a third as many wavevectors for the carriers, the mobility changes by under 2%. That is for the mean. The coarser mesh gives 1.1 in the basal plane and 3.3 along c.", "The holes are so heavy that they may be trapped as polarons and hop. Their mobility would then be far lower than this. Some of its O atoms are bonded to one another. A carrier can trap itself by changing such a bond's length, which this calculation leaves out, and its mobility would then be far lower.", "So large a static permittivity rests on soft harmonic phonons, in a functional that didn't relax the structure, and may be far off. Seven such crystals got 0.5 to 4.7 times their measured values, and typically 1.2 times.", "The remaining notes are on the crystal's structure and ground state.", "Learned potentials relaxed some other structures of this formula and put them higher, and DFT didn't calculate them, so one may still be lower."], "on_the_method": {"known_error": "It leaves out defects, dopants, polarons and two-phonon scattering, and our tests, in which ten mobilities came out 0.7 to 3.2 times those measured, had no carriers as slow as these."}}, "run_times": {"this_property": ["ABINIT, PBEsol search for band valleys with its ground state (3 atoms, bands with spin–orbit coupling): 5.9 min on 32 vCPUs (AMD EPYC).", "ABINIT, PBEsol DFPT electron–phonon coupling with its ground state and iterative Boltzmann mobilities (3 atoms, 4×4×4 q-mesh, k-meshes up to 20×20×20 near the band edge, bands with spin–orbit coupling): 42 min on 60 vCPUs (AMD EPYC)."]}}